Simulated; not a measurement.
{"series": "Loss of a proton from La(III) with 1 × malonate, at a net charge of q", "what_changes": "the net charge q, by protons", "about": "These values are gathered from the members' own records, and the series may have further members that aren't given here. A pair of members is compared in the methods that have both. The methods disagree on it if two put it in opposite orders, each by more than any stated margin, and it's otherwise too close to tell if one is within that margin. Signs are counted likewise. A percentage is null where the mean size is within the margin. Agreement between methods doesn't show that they're right.", "quantities": [{"quantity": "pKa, with 12 outer waters", "methods_and_checks": ["Single points in def2-TZVPD and SMD water, with any CCSD(T) in a local approximation (DLPNO) and near its basis limit, on B3LYP-D4's structures and vibrations of the lowest forms that a learned potential proposed, at 25 °C. Any CCSD(T) has ωB97M-V's outer waters. All methods share their arrangements, which scatter by about 6 kJ/mol a solute, so small differences between members may be chance. Against 183 pKa values of complexes and oxoacids that were measured, or follow from measured constants, ωB97M-V's values with 12 outer waters were 1.6 powers of ten off on average (26% of their mean size), with a mean error of −0.3. The other methods' average misses were: PBE0-D3(BJ) 2.2, r²SCAN-D4 2.6, CCSD(T) 2.1 (on 81). Between like-charged cases that differ only in the ion or the ligand, the 1548 changes were off by 55% of their measured mean size, and 90% of the 1221 of a power of ten or more had the right sign. Within one oxidation state, the 563 changes were off by 80% of their measured mean size, and 85% of the 362 of a power of ten or more had the right sign. The check of ωB97M-V, whose marks were 2 powers of ten, 50% and 85%, was missed. "], "members": [{"member": "q = +2", "note": "[La(C₃H₃O₄)(H₂O)₈]²⁺ ⇌ [La(C₃H₂O₄)(H₂O)₈]⁺ + H⁺.", "ωB97M-V": -0.8, "PBE0-D3(BJ)": -1.8, "r²SCAN-D4": -2.7}, {"member": "q = +1", "note": "[La(C₃H₂O₄)(H₂O)₈]⁺ ⇌ [La(C₃H₂O₄)(OH)(H₂O)₆] + H₂O + H⁺.", "ωB97M-V": 12.6, "PBE0-D3(BJ)": 9.6, "r²SCAN-D4": 10.3}], "agreement": {"margin": 0.5, "all methods": {"on_each_member's_sign": {"agree": 2, "disagree": 0}, "on_each_pair's_order": {"agree": 1, "disagree": 0}}, "PBE0-D3(BJ) against ωB97M-V": {"on_each_member's_sign": {"agree": 2, "disagree": 0}, "on_each_pair's_order": {"agree": 1, "disagree": 0}, "mean_difference": -2.0, "mean_absolute_difference_as_percent_of_the_mean_size": 29.9, "mean_absolute_difference_in_changes_between_members_as_percent_of_their_mean_size": 14.9}, "r²SCAN-D4 against ωB97M-V": {"on_each_member's_sign": {"agree": 2, "disagree": 0}, "on_each_pair's_order": {"agree": 1, "disagree": 0}, "mean_difference": -2.1, "mean_absolute_difference_as_percent_of_the_mean_size": 31.3, "mean_absolute_difference_in_changes_between_members_as_percent_of_their_mean_size": 3.0}}}, {"quantity": "pKa, with no outer waters", "methods_and_checks": ["Single points in def2-TZVPD and SMD water, with any CCSD(T) in a local approximation (DLPNO) and near its basis limit, on B3LYP-D4's structures and vibrations of the lowest forms that a learned potential proposed, at 25 °C. Each species' form was chosen by ωB97M-V, allowing for outer waters, and so needn't be its lowest without them, or in another method. Against 184 pKa values of complexes and oxoacids that were measured, or follow from measured constants, ωB97M-V's values with no outer waters were 3.7 powers of ten off on average (61% of their mean size), with a mean error of −1.6. The other methods' average misses were: PBE0-D3(BJ) 3.7, r²SCAN-D4 3.6, LC-ωPBE-D3(BJ) 3.8, CCSD(T) 4.3 (on 98). Between like-charged cases that differ only in the ion or the ligand, the 1583 changes were off by 91% of their measured mean size, and 87% of the 1256 of a power of ten or more had the right sign. Within one oxidation state, the 564 changes were off by 118% of their measured mean size, and 85% of the 363 of a power of ten or more had the right sign. The check of ωB97M-V, whose marks were 2 powers of ten, 50% and 85%, was missed. "], "members": [{"member": "q = +2", "note": "[La(C₃H₃O₄)(H₂O)₈]²⁺ ⇌ [La(C₃H₂O₄)(H₂O)₈]⁺ + H⁺.", "ωB97M-V": 2.3, "PBE0-D3(BJ)": 4.4, "r²SCAN-D4": 3.2, "LC-ωPBE-D3(BJ)": 4.6}, {"member": "q = +1", "note": "[La(C₃H₂O₄)(H₂O)₈]⁺ ⇌ [La(C₃H₂O₄)(OH)(H₂O)₆] + H₂O + H⁺.", "ωB97M-V": 10.9, "PBE0-D3(BJ)": 12.0, "r²SCAN-D4": 11.6, "LC-ωPBE-D3(BJ)": 12.8}], "agreement": {"margin": 0.5, "all methods": {"on_each_member's_sign": {"agree": 2, "disagree": 0}, "on_each_pair's_order": {"agree": 1, "disagree": 0}}, "PBE0-D3(BJ) against ωB97M-V": {"on_each_member's_sign": {"agree": 2, "disagree": 0}, "on_each_pair's_order": {"agree": 1, "disagree": 0}, "mean_difference": 1.6, "mean_absolute_difference_as_percent_of_the_mean_size": 24.2, "mean_absolute_difference_in_changes_between_members_as_percent_of_their_mean_size": 11.6}, "r²SCAN-D4 against ωB97M-V": {"on_each_member's_sign": {"agree": 2, "disagree": 0}, "on_each_pair's_order": {"agree": 1, "disagree": 0}, "mean_difference": 0.8, "mean_absolute_difference_as_percent_of_the_mean_size": 12.1, "mean_absolute_difference_in_changes_between_members_as_percent_of_their_mean_size": 2.3}, "LC-ωPBE-D3(BJ) against ωB97M-V": {"on_each_member's_sign": {"agree": 2, "disagree": 0}, "on_each_pair's_order": {"agree": 1, "disagree": 0}, "mean_difference": 2.1, "mean_absolute_difference_as_percent_of_the_mean_size": 31.8, "mean_absolute_difference_in_changes_between_members_as_percent_of_their_mean_size": 4.7}}}]}